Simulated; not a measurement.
{"formula": "La5Ir2O12", "space_group": "C2/m", "property": "effective masses", "method": {"name": "r²SCAN without spin–orbit coupling or phonons, as the bare bands' conductivity masses, averaged over each edge's carriers at 300 K", "program": "The DFT code and BoltzTraP2 26.3.1", "known_error": "We have no test on magnets or on bands as narrow as its electrons' and holes', whose masses depend strongly on the functional, and whose real carriers often hop as small polarons."}, "notes": ["A carrier's mass is the harmonic mean over directions.", "The distance to the next band is the least at one k-point, among the states within 0.1 eV of the edge.", "The masses are averaged over magnetic domains.", "Spin–orbit coupling on its heavy atoms can change the masses markedly.", "The moments are held in their order, which a real crystal may have lost at 300 K. Another order, even of nearly the same energy, can halve or double a heavy mass.", "Values are capped at 50 mₑ. A heavier mass is only rough, and the interpolation's noise can make it far too light.", "The remaining notes are on the crystal's structure and ground state.", "The ground state's band edges weren't searched for again with spin–orbit coupling, so its gap with that may be too wide. The ground state's two gaps alone don't show whether spin–orbit coupling has inverted the bands.", "The magnetic orders were compared without spin–orbit coupling, which is strong on Ir, and can change which is lowest.", "r²SCAN can choose the wrong magnetic order, or give one to a crystal that really has none."], "caution": "Some of these results are doubtful; see the notes after them.", "values": {"electron_mass_mₑ": 41, "electron_masses_by_direction_mₑ": {"normal to the bc plane": 29, "along b": 45, "along c": "over 50"}, "electron_density_of_states_mass_mₑ": 13, "effective_density_of_conduction_states_at_300_K_per_cm3": 1.2e+21, "distance_to_the_next_conduction_band_of_its_spin_eV": 0.04, "hole_mass_mₑ": 5.2, "hole_masses_by_direction_mₑ": {"along b": 2.1, "along a": 12, "normal to the ab plane": 42}, "hole_density_of_states_mass_mₑ": 7.2, "effective_density_of_valence_states_at_300_K_per_cm3": 4.9e+20, "distance_to_the_next_valence_band_of_its_spin_eV": 0.3}, "structure": {"cell": {"a": 12.89, "b": 6.2, "c": 7.67, "beta": 107.08}, "sites": [["La", "2a", 0, 0, 0], ["La", "4i", 0.3055, 0, 0.6646], ["La", "4i", 0.3069, 0, 0.1424], ["Ir", "4h", 0, 0.2464, 0.5], ["O", "4i", -0.0002, 0, 0.3353], ["O", "4i", 0.4989, 0, 0.6676], ["O", "8j", 0.1537, 0.2476, 0.0776], ["O", "8j", 0.159, 0.2627, 0.5792]], "relaxed_in": "r²SCAN", "starting_structure": "a calculated one from the Alexandria database"}, "ground_state": {"method": "r²SCAN", "program": "dft", "energy_above_hull_meV_per_atom": 0, "magnetic_order": "antiferromagnetic"}, "notes_on_the_results": {"notes": ["Electrons: 29.0 mₑ normal to the bc plane, 45.0 along b and 63 along c, with a harmonic mean of 41.3. Their density-of-states mass, with all bands and valleys, is 13.3 mₑ. At the edge's own wavevector, the next band of its spin lies 0.12 eV higher. Among the states within 0.1 eV of the edge, that vertical distance falls to about 0.04 eV.", "HSE06 puts a band edge in another valley, so the masses may differ from these.", "The gap of these bands, 0.31 eV, is well under HSE06's, 0.80, but HSE06 can overstate the gaps of such compounds, so either may be the nearer.", "The real crystal may be a metal, without these band edges.", "The magnetic cell is twice as large as the crystal's primitive cell. That folds the bands, so the next band can be the same one, brought from another wavevector.", "The remaining notes are on the crystal's structure and ground state.", "Without a U, the gap in r²SCAN of a compound with moments on an open d shell can be several times too narrow."]}, "run_times": {"this_property": ["r²SCAN single point with band energies, 6 runs (38 atoms, 80 k-points, spin-polarised): from 40 s (bands at 1 k-point) to 3.2 min (bands at 320 k-points) on 16 vCPUs (AMD EPYC), summing to 13 min.", "BoltzTraP2, band interpolation and Boltzmann transport (38 atoms, 10 bands, 483 irreducible k-points): 5 s on 4 vCPUs (AMD EPYC).", "Together these used 3.5 vCPU-hours."]}}